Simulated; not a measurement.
{"formula": "Rb6SeBr2Cl2", "space_group": "C2/m", "property": "spin–orbit splittings at the band edges", "method": {"name": "r²SCAN with spin–orbit coupling", "program": "dft", "known_error": "In our tests on 11 semiconductors with no atom heavier than tellurium, r²SCAN's split-off energies were typically 5% under the measured ones (in Carrier and Wei, arXiv:cond-mat/0403409), while its gaps are usually too narrow, and its spin splittings have had only one test against measurement (Sakano et al., arXiv:1205.3005)."}, "notes": ["The bands, and so the gap, were made self-consistent with spin–orbit coupling, with no atom moved.", "The crystal has an inversion, which with time reversal keeps every level twofold, so no band's spins are split.", "Coordinates of k are in the reciprocal axes of the conventional cell.", "The remaining notes are on the crystal's structure and ground state.", "The gap in r²SCAN+rVV10 is typically 20 to 30% too narrow, by our tests."], "structure": {"cell": {"a": 8.287, "b": 14.513, "c": 8.321, "beta": 109.82}, "sites": [["Rb", "4i", 0.2396, 0, 0.7648], ["Rb", "8j", 0.2287, 0.1748, 0.2191], ["Se", "2a", 0, 0, 0], ["Br", "4h", 0, 0.1734, 0.5], ["Cl", "4g", 0, 0.3419, 0]], "relaxed_in": "r²SCAN+rVV10", "starting_structure": "a calculated one from the Alexandria database"}, "values": {"r²SCAN_gap_without_the_coupling_eV": 2.01, "r²SCAN_gap_with_the_coupling_eV": 1.94, "valence_top_at": "Γ", "conduction_bottom_at": "Γ", "valence_split_off_energy_eV": 0.26, "valence_spin_splitting_meV": 0, "valence_spin_splitting_coefficient_α_eV_Å": 0, "conduction_spin_splitting_meV": 0, "conduction_spin_splitting_coefficient_α_eV_Å": 0}, "ground_state": {"method": "r²SCAN+rVV10", "program": "dft", "energy_above_hull_meV_per_atom": 69, "magnetic_order": "none"}, "notes_on_the_results": {"notes": ["Without the coupling, the valence edge at the zone-boundary point k = (0, 1, 0) has three levels within 135 meV. With it, the second pair of levels there lies 88 meV lower than the first, and the third 321 meV lower. That fits one threefold level which the crystal field has split, with a split-off energy of 260 meV, though the levels' orbitals weren't examined.", "Without the coupling, the conduction edge isn't a threefold level that lies clear of the other bands, so it gets no split-off energy."]}, "run_times": {"this_property": ["r²SCAN single point, 2 runs (11 atoms): 8 s (3×3×3 k-mesh) and 15 s (100 k-points) on 4 vCPUs (Intel Xeon).", "r²SCAN single point with band energies (11 atoms, 3×3×3 k-mesh, bands at 75 k-points): 21 s on 16 vCPUs (Intel Xeon).", "r²SCAN single point with band energies (11 atoms, 3×3×3 k-mesh, bands at 21 k-points): 7 s on 4 vCPUs (AMD EPYC).", "r²SCAN+SOC single point with band energies (11 atoms, 3×3×3 k-mesh, with a search for the band edges over many further k-points): 9 s on 16 vCPUs (Intel Xeon).", "Together these used 10 vCPU-minutes."]}}